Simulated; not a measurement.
{"material": "amorphous SiO₂/largely crystalline HfO₂ with an oxide layer of 50% P and 50% Y", "family": "dipole layers between amorphous silica and largely crystalline hafnia", "design": {"dopant": "P", "codopant": "Y", "share": 50}, "added_cations_1e14_per_cm2": {"P": 3.63, "Y": 3.63}, "method": "Learned potentials made this structure. NEP89 quenched the two films, and PET-MAD relaxed them, and then, with every mass set to 25 u, melted the middle of the stack at 5000 K, held it at 3200 K for 4.5 ps, cooled it to 1400 K in 9 ps and then to 100 K, and relaxed it. r²SCAN at 500 eV (PAW, Γ point, dipole correction) then relaxed it for up to 12 steps, towards 0.12 eV/Å. Atoms tagged 0 stayed where the potentials put them, and those tagged 2 moved as one body. A threshold shift is the vacuum step of a blank, which is the same stack with a layer of HfO₂, less this stack's. In trials with P alone, no chain of bonds joined the silica to the hafnia in 3 of 16 cells. The shift of such a cell is that of two separate faces with the oxide between them, and not of a bonded gate stack.", "check_against_measurements": "This method missed its check: for six elements, differences between mean shifts were 0.32 V off, where 0.25 was allowed and predicting no change gives 0.44. That supports a large change's direction, and not its size. The other quantities are unchecked. No measured shift was compared for P. Measured with Y alone, in other stacks: −0.14 V for 0.1 nm of its oxide, and −0.22 V for 0.7 nm (Zheng et al., IEEE Transactions on Electron Devices, 2022).", "limits": "There is no silicon channel, gate metal or fixed charge, and the layer was put at the interface by hand. The potentials have no explicit long-range electrostatics. PET-MAD's energies favour large dipoles more than r²SCAN's do, so it probably exaggerates differences between layers. The slab's free faces can set its gap.", "note": "This is one small glass. Its step scatters by about 0.8 V from glass to glass, so only the mean of many is a prediction. A state's shares are as the DFT code divides it among the atoms, and another division would give other shares.", "caution": "Some of these results are doubtful; see the notes after them.", "zero_of_the_shifts": "The blank only adds HfO₂ to HfO₂, which should shift nothing, yet its vacuum step lies 0.26 ± 0.05 V from that of the stack with no layer, for an unknown cause. So the zero of these shifts is unsure by about that much, and those from the blank were mostly more negative than the measured ones.", "threshold_shift_of_all_cells_V": {"mean": -0.352, "standard_error": 0.103, "cells": 126, "mean_from_the_stack_with_no_layer": -0.091}, "r2SCAN": {"vacuum_step_hafnia_less_silica_eV": 1.154, "slab_gap_eV": 2.514, "highest_filled_state_shares": {"O": 0.94, "Si": 0.0, "Hf": 0.06, "Y": 0.0, "P": 0.0}, "lowest_empty_state_shares": {"O": 0.64, "Si": 0.33, "Hf": 0.0, "Y": 0.02, "P": 0.0}, "threshold_shift_V": -2.831, "largest_force_left_eV_per_angstrom": 0.093, "dopants": {"P": {"effective_coordination_number": 3.92, "oxygen_bond_angstrom": 1.537, "share_of_its_oxygens_on_Si": 0.31, "share_of_its_oxygens_on_Hf": 0.5}, "Y": {"effective_coordination_number": 4.83, "oxygen_bond_angstrom": 2.232, "share_of_its_oxygens_on_Si": 0.28, "share_of_its_oxygens_on_Hf": 0.56}}, "Si_O_Si_bridges": 42, "oxygens_on_one_Si": 11, "O_O_bonds": 0}, "structure_from_the_learned_potentials": {"cell_angstrom": [10.5, 10.5, 30.0], "elements": "O O O O Si O O Si Si Si O O Si O O O O Si Si O O O O O Si Si O Si O O O O O Si Si Si O Si Si Si Si O O O O O O Si O O O O O O O O O O Si Si Si O O Si O O Si O O O Si O O O Hf O O Hf O O O Hf O O Hf O Hf Hf O O O O Hf Hf Hf O O O Hf Hf O O O O O O O Hf Hf Hf Hf O O Hf Hf O O O O Hf O O Hf Hf O Hf O Hf O O O Hf O O O O O O Hf O O O O O O O Y O Y O O O P O O O P P O O O Y O O Y P O O", "tags": "010010111110011101101110100110101000000001110010011010100001000001101110212112121222212221121112211222222211111112221111121121121212121222221211111111111111111111111111", "positions_angstrom": [[6.782, 2.084, 7.58], [9.053, 8.657, 10.572], [2.41, 1.189, 8.378], [6.141, 0.869, 5.341], [0.563, 6.527, 12.341], [6.708, 7.78, 6.609], [3.624, 8.423, 12.657], [0.182, 1.136, 11.618], [0.226, 5.192, 9.831], [6.918, 0.263, 13.377], [2.768, 3.237, 12.414], [4.824, 8.987, 5.462], [7.979, 6.825, 7.027], [5.228, 2.577, 11.948], [4.709, 6.202, 9.802], [0.741, 6.514, 10.686], [10.348, 5.186, 8.262], [2.561, 0.382, 9.756], [7.794, 7.937, 9.769], [9.706, 1.882, 7.983], [1.449, 1.058, 10.708], [7.725, 1.617, 13.145], [9.239, 4.887, 10.569], [5.014, 4.557, 7.778], [5.252, 1.137, 11.209], [10.426, 5.354, 6.647], [1.465, 5.712, 6.195], [1.281, 3.69, 12.033], [2.171, 9.35, 9.406], [2.702, 5.34, 8.473], [1.093, 3.954, 10.421], [10.083, 3.88, 6.09], [0.18, 2.521, 12.405], [9.359, 0.531, 8.817], [7.016, 2.098, 5.968], [4.957, 0.007, 6.069], [5.346, 5.989, 5.519], [6.513, 0.741, 8.437], [1.21, 9.049, 8.101], [5.143, 7.518, 6.129], [9.977, 2.309, 6.436], [6.387, 8.604, 9.985], [10.369, 10.287, 12.463], [0.971, 5.046, 12.848], [9.336, 6.486, 6.152], [7.905, 10.429, 8.456], [3.911, 0.537, 10.56], [2.366, 6.455, 7.346], [0.948, 1.643, 6.102], [6.369, 8.266, 15.725], [6.282, 1.191, 9.965], [7.331, 5.355, 7.216], [9.39, 6.559, 12.476], [8.602, 1.874, 5.628], [3.953, 3.714, 10.15], [1.222, 7.476, 7.891], [6.362, 3.542, 5.567], [3.753, 7.246, 6.992], [2.174, 0.802, 6.782], [2.634, 8.304, 13.912], [5.979, 4.816, 6.497], [10.334, 9.829, 8.376], [5.356, 10.391, 7.666], [4.13, 4.898, 9.094], [1.809, 9.721, 6.753], [1.212, 7.669, 13.239], [4.178, 3.804, 11.773], [3.577, 0.885, 5.961], [9.344, 0.747, 10.54], [8.224, 9.888, 16.573], [9.039, 9.771, 11.697], [8.545, 7.534, 8.347], [7.642, 5.464, 22.833], [9.286, 4.157, 20.418], [2.39, 6.583, 23.13], [5.6, 9.078, 20.27], [2.474, 3.835, 20.737], [9.392, 1.331, 23.131], [9.445, 1.656, 20.997], [7.64, 7.99, 22.641], [3.296, 7.306, 15.016], [4.14, 3.999, 24.23], [4.132, 2.743, 22.646], [5.89, 7.956, 24.592], [2.39, 1.334, 23.131], [0.32, 7.048, 18.776], [5.892, 6.582, 23.124], [4.139, 9.248, 24.227], [2.393, 5.149, 24.659], [0.013, 3.032, 16.404], [0.727, 4.313, 18.726], [0.637, 7.989, 22.643], [6.15, 0.248, 19.312], [0.786, 7.988, 20.411], [4.135, 2.852, 20.345], [5.893, 5.147, 24.653], [0.638, 2.74, 22.648], [5.846, 6.651, 21.06], [2.291, 0.258, 19.312], [5.891, 1.332, 23.129], [9.391, 2.704, 24.601], [2.388, 7.956, 24.599], [5.89, 10.396, 24.656], [2.391, 10.398, 24.657], [4.14, 0.217, 22.837], [7.64, 2.74, 22.645], [6.01, 1.481, 20.995], [7.453, 7.804, 20.402], [7.756, 2.764, 20.535], [0.694, 3.011, 20.448], [4.103, 7.688, 20.598], [7.657, 1.604, 18.887], [4.346, 6.892, 18.76], [0.64, 9.245, 24.228], [7.641, 9.244, 24.226], [9.391, 10.394, 24.658], [4.194, 1.12, 19.13], [2.337, 6.74, 21.046], [3.888, 3.867, 18.466], [1.855, 3.285, 17.337], [9.366, 7.03, 20.902], [7.641, 0.215, 22.839], [9.529, 5.591, 19.001], [7.458, 3.355, 14.123], [9.39, 7.953, 24.596], [5.421, 5.242, 18.495], [5.686, 3.674, 14.578], [7.642, 3.998, 24.226], [2.709, 9.056, 20.202], [9.39, 5.147, 24.655], [2.326, 1.364, 20.987], [0.641, 3.996, 24.232], [0.968, 1.76, 18.778], [5.89, 2.707, 24.597], [0.412, 9.785, 19.599], [0.641, 0.213, 22.838], [0.643, 5.462, 22.839], [2.389, 2.707, 24.603], [9.393, 6.581, 23.126], [4.132, 7.992, 22.643], [8.065, 2.617, 15.969], [4.14, 5.466, 22.838], [7.912, 9.492, 19.404], [6.472, 0.088, 14.913], [7.876, 9.56, 12.752], [2.49, 4.338, 15.902], [4.448, 7.954, 16.812], [7.491, 6.351, 18.985], [5.074, 7.374, 11.431], [8.785, 4.606, 17.371], [5.785, 10.024, 17.297], [4.491, 5.24, 12.429], [8.433, 5.65, 11.643], [7.612, 4.74, 12.476], [2.26, 9.713, 14.783], [0.467, 10.234, 16.563], [1.928, 10.383, 16.224], [6.809, 9.652, 16.168], [2.376, 1.354, 16.303], [5.246, 5.794, 16.61], [5.648, 0.107, 12.386], [9.46, 0.246, 18.277], [5.989, 3.897, 20.02], [9.052, 4.488, 14.865], [4.117, 5.088, 14.881], [9.161, 3.693, 16.197], [2.791, 9.595, 17.282], [7.497, 6.604, 10.841]]}, "structure_after_r2SCAN": {"cell_angstrom": [10.5, 10.5, 30.0], "elements": "O O O O Si O O Si Si Si O O Si O O O O Si Si O O O O O Si Si O Si O O O O O Si Si Si O Si Si Si Si O O O O O O Si O O O O O O O O O O Si Si Si O O Si O O Si O O O Si O O O Hf O O Hf O O O Hf O O Hf O Hf Hf O O O O Hf Hf Hf O O O Hf Hf O O O O O O O Hf Hf Hf Hf O O Hf Hf O O O O Hf O O Hf Hf O Hf O Hf O O O Hf O O O O O O Hf O O O O O O O Y O Y O O O P O O O P P O O O Y O O Y P O O", "tags": "010010111110011101101110100110101000000001110010011010100001000001101110212112121222212221121112211222222211111112221111121121121212121222221211111111111111111111111111", "positions_angstrom": [[6.782, 2.084, 7.58], [9.128, 8.57, 10.565], [2.41, 1.189, 8.378], [6.141, 0.869, 5.341], [0.52, 6.387, 12.296], [6.708, 7.78, 6.609], [3.556, 8.242, 12.444], [0.15, 1.059, 11.613], [0.219, 5.074, 9.818], [6.895, 0.032, 13.281], [2.797, 3.101, 12.332], [4.824, 8.987, 5.462], [7.979, 6.825, 7.027], [5.252, 2.463, 11.896], [4.724, 6.194, 9.783], [0.683, 6.409, 10.643], [10.348, 5.186, 8.262], [2.549, 0.352, 9.749], [7.835, 7.876, 9.791], [9.706, 1.882, 7.983], [1.428, 0.969, 10.713], [7.721, 1.35, 12.911], [9.246, 4.684, 10.531], [5.014, 4.557, 7.778], [5.256, 1.019, 11.189], [10.426, 5.354, 6.647], [1.465, 5.712, 6.195], [1.31, 3.578, 11.984], [2.19, 9.325, 9.377], [2.702, 5.34, 8.473], [1.124, 3.847, 10.362], [10.083, 3.88, 6.09], [0.173, 2.456, 12.368], [9.359, 0.531, 8.817], [7.016, 2.098, 5.968], [4.957, 0.007, 6.069], [5.346, 5.989, 5.519], [6.513, 0.741, 8.437], [1.21, 9.049, 8.101], [5.143, 7.518, 6.129], [9.977, 2.309, 6.436], [6.446, 8.554, 10.044], [10.332, 10.227, 12.478], [1.046, 4.946, 12.78], [9.336, 6.486, 6.152], [7.905, 10.429, 8.456], [3.907, 0.499, 10.514], [2.366, 6.455, 7.346], [0.948, 1.643, 6.102], [6.268, 7.921, 15.229], [6.287, 1.149, 9.959], [7.331, 5.355, 7.216], [9.356, 6.343, 12.45], [8.602, 1.874, 5.628], [3.984, 3.66, 10.087], [1.222, 7.476, 7.891], [6.362, 3.542, 5.567], [3.753, 7.246, 6.992], [2.174, 0.802, 6.782], [2.625, 8.075, 13.736], [5.979, 4.816, 6.497], [10.334, 9.829, 8.376], [5.356, 10.391, 7.666], [4.13, 4.898, 9.094], [1.809, 9.721, 6.753], [1.138, 7.569, 13.134], [4.207, 3.685, 11.708], [3.577, 0.885, 5.961], [9.344, 0.702, 10.522], [8.207, 9.323, 16.297], [9.039, 9.646, 11.722], [8.545, 7.534, 8.347], [7.594, 4.819, 22.494], [9.215, 3.586, 20.085], [2.342, 5.938, 22.791], [5.569, 8.494, 19.972], [2.432, 3.231, 20.412], [9.344, 0.686, 22.792], [9.398, 1.052, 20.611], [7.591, 7.345, 22.302], [3.286, 7.013, 14.767], [4.092, 3.354, 23.891], [4.084, 2.097, 22.308], [5.842, 7.31, 24.254], [2.341, 0.689, 22.792], [0.316, 6.541, 18.441], [5.844, 5.936, 22.786], [4.091, 8.603, 23.888], [2.344, 4.504, 24.32], [0.107, 2.66, 16.052], [0.697, 3.832, 18.486], [0.589, 7.344, 22.304], [6.111, -0.317, 19.045], [0.76, 7.445, 20.096], [4.104, 2.274, 20.045], [5.845, 4.502, 24.314], [0.59, 2.095, 22.309], [5.768, 6.024, 20.673], [2.235, -0.268, 19.008], [5.843, 0.687, 22.79], [9.343, 2.059, 24.262], [2.34, 7.311, 24.26], [5.842, 9.751, 24.317], [2.343, 9.753, 24.318], [4.092, -0.428, 22.498], [7.592, 2.094, 22.306], [5.971, 0.898, 20.68], [7.398, 7.239, 20.1], [7.711, 2.207, 20.218], [0.626, 2.456, 20.155], [4.032, 7.138, 20.288], [7.58, 1.049, 18.552], [4.233, 6.378, 18.444], [0.592, 8.6, 23.889], [7.593, 8.599, 23.887], [9.343, 9.749, 24.319], [4.17, 0.568, 18.823], [2.285, 6.164, 20.705], [3.868, 3.367, 18.172], [1.935, 2.898, 17.148], [9.326, 6.434, 20.544], [7.593, -0.43, 22.5], [9.528, 5.086, 18.717], [7.433, 3.091, 13.908], [9.341, 7.308, 24.257], [5.434, 4.797, 18.297], [5.672, 3.33, 14.43], [7.594, 3.353, 23.887], [2.668, 8.498, 19.832], [9.341, 4.502, 24.316], [2.301, 0.77, 20.679], [0.593, 3.351, 23.893], [0.936, 1.273, 18.473], [5.841, 2.062, 24.258], [0.383, 9.258, 19.301], [0.593, -0.432, 22.499], [0.594, 4.817, 22.5], [2.341, 2.061, 24.264], [9.344, 5.936, 22.787], [4.084, 7.347, 22.304], [8.151, 2.277, 15.637], [4.091, 4.821, 22.499], [7.884, 8.938, 19.136], [6.478, -0.139, 14.811], [7.845, 9.302, 12.702], [2.448, 4.03, 15.709], [4.431, 7.546, 16.605], [7.422, 5.808, 18.659], [5.152, 7.25, 11.486], [8.864, 4.25, 16.999], [5.774, 9.441, 17.048], [4.533, 5.106, 12.366], [8.415, 5.474, 11.57], [7.51, 4.583, 12.329], [2.313, 9.496, 14.531], [0.478, 9.91, 16.283], [1.941, 10.068, 15.985], [6.788, 9.194, 15.879], [2.439, 1.008, 16.111], [5.302, 5.425, 16.402], [5.604, -0.08, 12.31], [9.42, -0.254, 18.062], [5.958, 3.326, 19.72], [9.134, 4.145, 14.522], [4.106, 4.752, 14.753], [9.28, 3.335, 15.849], [2.774, 9.192, 16.988], [7.564, 6.47, 10.732]]}, "notes_on_the_results": {"known_limit": "The melt's height was fixed by an assumed volume for each oxide, mostly near its crystal's, so the added thickness largely repeats that input, and says little about which volumes suit a glass. Also, the blank's own HfO₂ opens about two Si–O–Si bridges a cell, and leaves about four more oxygens on one Si, so a gain in bridges against the blank needn't mean that a layer makes any. "}, "run_times": ["melt and quench of 2 cells with the learned potential PET-MAD, 64 runs (168 atoms): 2,067 to 4,628 s each on 4 vCPUs (AMD EPYC, Intel Xeon).", "r²SCAN relaxation, 128 runs (168 atoms): 126 to 1,154 s each on 16 vCPUs (AMD EPYC, Intel Xeon).", "HSE06 single point, 4 runs (168 atoms): 426 to 1,003 s each on 16 vCPUs (AMD EPYC, Intel Xeon)."]}